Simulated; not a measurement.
{"formula": "CaLa2ThN4", "space_group": "I4/mmm", "property": "refractive index and optical absorption", "method": {"name": "r²SCAN by independent particles, moved to HSE06's gap, without excitons, local fields, phonons or spin–orbit coupling", "program": "dft", "known_error": "In our tests on 54 crystals with direct gaps over 1.2 eV, it missed the refractive index measured below the gap by 3% on average, while Abbe numbers were about a quarter too high, and absorption near the edge was often only half the measured."}, "notes": ["r²SCAN misplaces the f levels of La, so the transitions from or to them are unreliable.", "The onsets share the error of HSE06's gap. In our tests on 150 semiconductors to which it gave 1 to 4 eV, HSE06 missed the measured gap by 0.3 eV on average, and was up to about 1 eV too narrow in ionic ones.", "The remaining notes are on the crystal's structure and ground state.", "With spin–orbit coupling a gap in r²SCAN is usually too narrow, so it needn't be nearer the real one than the gap without."], "caution": "Some of these results are doubtful; see the notes after them.", "values": {"refractive_index_at_long_wavelengths": 2.69, "electronic_permittivity": 7.23, "refractive_index_at_589_nm": 3.1, "refractive_index_at_589_nm_by_polarisation": {"across c": 3.12, "along c": 3.06}, "birefringence_at_long_wavelengths": 0.028, "birefringence_at_589_nm": 0.054, "abbe_number": null, "onset_of_direct_absorption_at_1_per_μm_eV": 1.72, "onset_above_band_gap_eV": 0.59, "onset_of_direct_absorption_at_10_per_μm_eV": 2.23, "direct_absorption_at_589_nm_per_μm": 6.9, "efficiency_of_an_ideal_solar_cell_0.5_μm_thick_by_direct_absorption_percent": 23.7}, "structure": {"cell": {"a": 5.153, "c": 10.711}, "sites": [["Ca", "2a", 0, 0, 0], ["La", "4d", 0, 0.5, 0.25], ["Th", "2b", 0, 0, 0.5], ["N", "4c", 0, 0.5, 0], ["N", "4e", 0, 0, 0.2746]], "relaxed_in": "r²SCAN", "starting_structure": "a calculated one from the Alexandria database"}, "ground_state": {"method": "r²SCAN", "program": "dft", "energy_above_hull_meV_per_atom": 15, "magnetic_order": "none"}, "notes_on_the_results": {"notes": ["Every transition is moved up by 0.54 eV, which makes the least direct gap 1.16 eV, as in HSE06. The band gap in HSE06 is 1.12 eV, and without phonons nothing is absorbed between the two.", "The transition across r²SCAN's least direct gap, at Γ, is weak: its Kane energy 2|p|²/m is 0.24 eV, as a mean over polarisations (0.36 across c and 0.00 along c). That is summed over the 2 transitions within about 0.03 eV of the lowest. The first transition at that point whose mean Kane energy is 1 eV or more lies 0.56 eV higher.", "Direct absorption that is under 1 per μm, but can still matter in a thick piece, begins at the least direct gap of 1.16 eV.", "Some polarisation reaches 1 per μm at 1.22 eV, but from 1.48 to 1.68 eV none does, and only at 1.85 eV do they all. By axis, it is first reached at 1.22 eV across c and 1.85 eV along c. In between, the strongest absorption falls back to 0.90 per μm, at 1.58 eV.", "Up to 8 eV, the mean ε₂, smoothed by 0.1 eV, has a peak of 6.8 at 6.5 eV.", "Light of 589 nm lies above the direct gap, so the index there is the real part of a complex one, which we haven't tested and which can change fast with the wavelength. The mean index doesn't rise from 656 nm to 486, where it is 3.04 and 2.92, so it has no Abbe number.", "Sunlight (AM1.5G) offers 43.6 mA/cm² above the band gap of 1.12 eV, of which a film 500 nm thick on a mirror, with no reflection at its front, absorbs 31.3. With only the radiative loss of a perfect absorber with that gap, a film's efficiency would be 23.7%.", "Spin–orbit coupling, which is left out, narrows the least direct gap by 0.29 eV, and may move the onsets by as much. The absorption at 589 nm could then be much stronger. A solar cell's efficiency could be far from this one.", "A weaker band lies below the main absorption, and the onset at 1 per μm may be either's.", "The remaining notes are on the crystal's structure and ground state.", "At its size, the gap in r²SCAN is typically 20 to 40% too narrow, by our tests, and can be under half the real one."]}, "run_times": {"this_property": ["HSE06 single point with band energies (8 atoms, 147 k-points, bands at 2 k-points): 15 s on 16 vCPUs (Intel Xeon).", "r²SCAN single point with independent-particle optics (8 atoms, 245 k-points, 102 bands, k·p interpolation between the k-points): 39 s on 4 vCPUs (Intel Xeon).", "r²SCAN single point with independent-particle optics (8 atoms, 245 k-points, 1 k-point for the optics, 53 empty bands): 16 s on 4 vCPUs (Intel Xeon).", "Together these used 7.7 vCPU-minutes."]}}